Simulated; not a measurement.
{"formula": "InAs", "crystal": "InAs", "space_group": "F-43m", "property": "how much a point defect lowers the lattice thermal conductivity", "of": {"defect": "Mn on In's site", "site": "4a (0, 0, 0)", "charge": -1, "unpaired_electrons": 5, "guest's_distance_from_that_site_in_r²SCAN_Å": 0.0, "masses_amu": {"Mn": 54.9, "In": 114.8}, "1e20_per_cm3_as_percent_of_the_atoms": 0.29}, "series": ["Defects on In's site in InAs, at a charge of −1, as scatterers of heat", "Mn on In's site in InAs, at each charge, as a scatterer of heat", "Mn on In's site in different crystals, at a charge of −1, as a scatterer of heat"], "method": {"programs": "VASP 6.6.1 for the forces, phono3py 4.13 for three-phonon scattering and the Boltzmann equation, FourPhonon 1.3 for four-phonon scattering, and our own scripts for the sum over the three lowest branches, isotope scattering (by Tamura's formula), relaxations, force constants and T-matrix", "steps": ["The defect's spin and starting structure were taken from a separate search of ours in VASP, among several structures. By that search's energies in r²SCAN+rVV10, set against HSE06's band edges, this is its stable charge for Fermi levels from 0.16 to 0.43 eV above the valence-band top, in a gap of 0.43 eV.", "It was relaxed in r²SCAN in supercells of 64 and 216 sites, and from r²SCAN's structure in HSE06 and in PBEsol in 64, each at that method's own lattice constants, in a uniform background charge, with its spin held. Since one k-point can distort a defect in the small supercell, r²SCAN relaxed it there with 4 symmetric ones, and the force that one alone then leaves was taken out of the other two methods' relaxations. Its distances and stretching constants are given for the large supercell in r²SCAN, and for the small one in the other two. ", "In each of those, force constants were calculated for the guest and its first neighbours, and for any far-moved or spin-bearing atoms and their neighbours, by moves of ±0.02 Å, with symmetry used for equivalent atoms. In r²SCAN's small supercell that was done for the nearest 17 atoms, out to about the second neighbours, and every method takes the outer ones' part from there. HSE06 and PBEsol take the change from the small supercell to the large one from r²SCAN. Further out, to about 12 Å, the change in the force constants comes from the defect's strain and the pure crystal's third-order constants.", "Each phonon's rate of scattering is the T-matrix's, which holds to all orders for one defect in an endless crystal (after Mingo and others, 2010). It's averaged over the defect's orientations, multiplied by the concentration, and added to the phonon's other rates. A rate that is given for a frequency is a weighted mean over the phonons within about 12% of it, each scaled to it as the fourth power (or within about 20% and as the square, for the pure crystal's). So near a sharp resonance it can be far from the rate at that very frequency. Mass and bonds interfere, so their separate parts don't add up to the whole. A resonance here is a frequency at which one scattering channel's phase shift rises through an odd multiple of π/2, where that channel scatters as strongly as it can. It may be sharp or very broad, and is counted only if the shift goes on by at least 0.1π before it falls back. The shifts are found with the crystal's spectrum smoothed over about 0.2% of its highest frequency, so a resonance that needs a sharper feature of that spectrum, such as a flat band's edge, isn't counted. In 200 tests on coarser grids of frequencies and wavevectors, 96% gave the same result within 3%. In the others the lowest resonance moved by up to 60%, or was found on only one grid.", "The pure crystal was relaxed in each method, at 0 K and with no thermal expansion. HSE06's was relaxed in r²SCAN with the hybrid's change in the forces and stress added, as found in a supercell of 64 atoms.", "Its harmonic force constants come from moving each atom by ±0.02 Å, in r²SCAN in a supercell of 216 atoms. HSE06's and PBEsol's are those, plus the method's own difference from r²SCAN in 64 atoms. Each supercell has one k-point, away from Γ, and a cutoff of 420 eV. The host's In has its d shell in the PAW core. The dipoles' long-range part has VASP's Born charges in PBEsol, and the electronic permittivity in HSE06 from our DFT code. It's multiplied by 1.01 in HSE06 and 0.86 in PBEsol, as fitted to their distant force constants.", "Its third- and fourth-order constants were fitted to the forces in small, randomly shaken supercells, in r²SCAN and in PBEsol. HSE06 has no fit of its own. It takes r²SCAN's, with the third order multiplied by 1.03, the ratio of the two methods' cubic forces in one shaken supercell.", "The conductivity is the lattice's alone, with three-phonon, four-phonon and natural isotope scattering, and is a mean over directions unless one is named. Relaxation times were summed over a mesh of 29,791 wavevectors, except in the three lowest branches, which our own script summed over 6,000 distinct ones that crowd towards Γ. There the three- and four-phonon rates are interpolated, with the three-phonon ones near Γ calculated on meshes two and four times as fine. For longer waves than were calculated, both are taken to fall as the square of the frequency. What the full solution of the Boltzmann equation adds to the relaxation times' result was taken from a mesh of 9,261 wavevectors, and the tunnelling between branches was added."], "known_error": "This method missed our pass mark against measurements at 300 K. For 11 impurities that give few free carriers, r²SCAN's added thermal resistivity is typically off by a factor of 1.6, either way, where the mark was 1.5. The worst three are off by 2.5 to 3, and the conductivity itself typically by 22%. Of 21 pairs of their samples that differ clearly, 15 are in the right order. A twelfth impurity gave no result. It's much worse for dopants that give free carriers. For five in Si, 3C-SiC and GaN, the measured added resistivity is typically four times r²SCAN's, and can be far more, probably because the carriers' own scattering is left out. So these values aren't those of a crystal with that many free carriers. The change in the force constants is cut off beyond the nearest atoms, in every method alike. Against r²SCAN's own forces for a frozen sound wave, on ten dopants, that put the bonds' part of the scattering off by about 10% in the middle of the acoustic band, and by a typical factor of 1.5 (2.7 at worst) at the lowest frequencies tested, either way. Against published calculations of 12 defects, r²SCAN's added resistivity is within 40% for nine. For three shallow dopants it's about two to four times smaller than theirs, which we haven't explained."}, "results": {"r²SCAN": {"mean_conductivity_at_300_K_without_free_carriers_W_per_m_K": {"pure": 25.3, "1e17 per cm³": 25.3, "1e18 per cm³": 25.2, "1e19 per cm³": 24.3, "1e20 per cm³": 19.3, "1e21 per cm³": 10.2}, "defects_per_cm3_that_lower_it_by": {"a tenth": 3e+19, "half": 5.2e+20}, "with_1e20_defects_per_cm3": {"fall_at_300_K_percent": 24, "added_thermal_resistivity_at_300_K_m_K_per_kW": 12, "conductivity_at_300_K_with_part_of_the_scattering_W_per_m_K": {"the change of mass alone": 22.1, "the change of the bonds alone": 20.7}, "other_conductivities_W_per_m_K": {"at 200 K": {"pure": 42.9, "with_defects": 28.7}, "at 400 K": {"pure": 17.5, "with_defects": 14.3}, "at 600 K": {"pure": 10.3, "with_defects": 9.15}, "with boundaries that limit free paths to 20 nm, at 300 K": {"pure": 3.37, "with_defects": 2.98}, "with boundaries that limit free paths to 100 nm, at 300 K": {"pure": 7.73, "with_defects": 6.22}, "with boundaries that limit free paths to 1000 nm, at 300 K": {"pure": 16.4, "with_defects": 12.2}}, "below_which_half_of_the_heat_is_carried_by_relaxation_times_at_300_K": {"frequency_THz": {"pure": 1.1}, "free_path_nm": {"pure": 420}}, "mean_scattering_rates_of_phonons_at_300_K_per_ns": {"0.5 THz": {"by_the_defects": 0.058, "by_their_mass_alone": 0.017, "by_their_bonds_alone": 0.043, "in_the_pure_crystal": 2.8}, "1 THz": {"by_the_defects": 1.7, "by_their_mass_alone": 0.4, "by_their_bonds_alone": 1.4, "in_the_pure_crystal": 5.0}, "1.5 THz": {"by_the_defects": 17, "by_their_mass_alone": 5.2, "by_their_bonds_alone": 14, "in_the_pure_crystal": 29}, "2 THz": {"by_the_defects": 36, "by_their_mass_alone": 20, "by_their_bonds_alone": 14, "in_the_pure_crystal": 100}}}, "lowest_resonance": "none up to 2.8 THz, below which over 90% of the pure crystal's heat is carried", "the_guest's_neighbours": [{"to": "4 As", "distance_Å": 2.54, "stretching_constant_eV_per_Å2": 4.3}], "In's_neighbours_in_the_pure_crystal": [{"to": "4 As", "distance_Å": 2.65, "stretching_constant_eV_per_Å2": 5.2}], "principal_stiffnesses_against_moving_that_atom_alone_eV_per_Å2": {"Mn": [6.5, 6.5, 6.5], "In in the pure crystal": [8.2, 8.2, 8.2]}}, "HSE06": {"mean_conductivity_at_300_K_without_free_carriers_W_per_m_K": {"pure": 28.4, "1e17 per cm³": 28.4, "1e18 per cm³": 28.3, "1e19 per cm³": 27.4, "1e20 per cm³": 21.8, "1e21 per cm³": 11.4}, "defects_per_cm3_that_lower_it_by": {"a tenth": 3.1e+19, "half": 5.2e+20}, "with_1e20_defects_per_cm3": {"fall_at_300_K_percent": 23, "added_thermal_resistivity_at_300_K_m_K_per_kW": 11, "conductivity_at_300_K_with_part_of_the_scattering_W_per_m_K": {"the change of mass alone": 24.9, "the change of the bonds alone": 23.1}, "other_conductivities_W_per_m_K": {"at 200 K": {"pure": 47.7, "with_defects": 32.3}, "at 400 K": {"pure": 19.9, "with_defects": 16.3}, "at 600 K": {"pure": 11.9, "with_defects": 10.5}, "with boundaries that limit free paths to 20 nm, at 300 K": {"pure": 3.5, "with_defects": 3.14}, "with boundaries that limit free paths to 100 nm, at 300 K": {"pure": 8.21, "with_defects": 6.74}, "with boundaries that limit free paths to 1000 nm, at 300 K": {"pure": 18.0, "with_defects": 13.6}}, "below_which_half_of_the_heat_is_carried_by_relaxation_times_at_300_K": {"frequency_THz": {"pure": 1.1}, "free_path_nm": {"pure": 470}}, "mean_scattering_rates_of_phonons_at_300_K_per_ns": {"0.5 THz": {"by_the_defects": 0.05, "by_their_mass_alone": 0.015, "by_their_bonds_alone": 0.037, "in_the_pure_crystal": 2.5}, "1 THz": {"by_the_defects": 1.2, "by_their_mass_alone": 0.33, "by_their_bonds_alone": 1.1, "in_the_pure_crystal": 4.1}, "1.5 THz": {"by_the_defects": 12, "by_their_mass_alone": 3.8, "by_their_bonds_alone": 12, "in_the_pure_crystal": 23}, "2 THz": {"by_the_defects": 30, "by_their_mass_alone": 22, "by_their_bonds_alone": 13, "in_the_pure_crystal": 88}}}, "lowest_resonance": "none up to 2.9 THz, below which over 90% of the pure crystal's heat is carried", "the_guest's_neighbours": [{"to": "4 As", "distance_Å": 2.57, "stretching_constant_eV_per_Å2": 4.3}], "In's_neighbours_in_the_pure_crystal": [{"to": "4 As", "distance_Å": 2.65, "stretching_constant_eV_per_Å2": 5.3}], "principal_stiffnesses_against_moving_that_atom_alone_eV_per_Å2": {"Mn": [6.5, 6.5, 6.5], "In in the pure crystal": [8.4, 8.4, 8.4]}}, "PBEsol": {"mean_conductivity_at_300_K_without_free_carriers_W_per_m_K": {"pure": 21.6, "1e17 per cm³": 21.5, "1e18 per cm³": 21.4, "1e19 per cm³": 20.6, "1e20 per cm³": 15.9, "1e21 per cm³": 8.42}, "defects_per_cm3_that_lower_it_by": {"a tenth": 2.4e+19, "half": 4.6e+20}, "with_1e20_defects_per_cm3": {"fall_at_300_K_percent": 26, "added_thermal_resistivity_at_300_K_m_K_per_kW": 17, "conductivity_at_300_K_with_part_of_the_scattering_W_per_m_K": {"the change of mass alone": 18.9, "the change of the bonds alone": 17.0}, "other_conductivities_W_per_m_K": {"at 200 K": {"pure": 37.1, "with_defects": 23.7}, "at 400 K": {"pure": 14.6, "with_defects": 11.7}, "at 600 K": {"pure": 8.51, "with_defects": 7.43}, "with boundaries that limit free paths to 20 nm, at 300 K": {"pure": 3.21, "with_defects": 2.74}, "with boundaries that limit free paths to 100 nm, at 300 K": {"pure": 7.06, "with_defects": 5.4}, "with boundaries that limit free paths to 1000 nm, at 300 K": {"pure": 14.2, "with_defects": 10.1}}, "below_which_half_of_the_heat_is_carried_by_relaxation_times_at_300_K": {"frequency_THz": {"pure": 1.0}, "free_path_nm": {"pure": 360}}, "mean_scattering_rates_of_phonons_at_300_K_per_ns": {"0.5 THz": {"by_the_defects": 0.097, "by_their_mass_alone": 0.02, "by_their_bonds_alone": 0.078, "in_the_pure_crystal": 3.2}, "1 THz": {"by_the_defects": 3.6, "by_their_mass_alone": 0.53, "by_their_bonds_alone": 3.2, "in_the_pure_crystal": 7.5}, "1.5 THz": {"by_the_defects": 36, "by_their_mass_alone": 9.8, "by_their_bonds_alone": 31, "in_the_pure_crystal": 40}, "2 THz": {"by_the_defects": 36, "by_their_mass_alone": 21, "by_their_bonds_alone": 21, "in_the_pure_crystal": 110}}}, "lowest_resonance": "none up to 2.6 THz, below which over 90% of the pure crystal's heat is carried", "the_guest's_neighbours": [{"to": "4 As", "distance_Å": 2.49, "stretching_constant_eV_per_Å2": 4.5}], "In's_neighbours_in_the_pure_crystal": [{"to": "4 As", "distance_Å": 2.65, "stretching_constant_eV_per_Å2": 5.2}], "principal_stiffnesses_against_moving_that_atom_alone_eV_per_Å2": {"Mn": [6.8, 6.8, 6.8], "In in the pure crystal": [7.9, 7.9, 7.9]}}}, "agreement": "At 300 K, 1e20 of these defects per cm³ lower the mean conductivity by 24% in r²SCAN, 23% in HSE06 and 26% in PBEsol. So the methods roughly agree on the added resistivity, whose largest value is 1.56 times the smallest. Beside that of the In that it replaces, the guest's mean stiffness is 20% lower in r²SCAN, 23% lower in HSE06 and 14% lower in PBEsol. In every method the change of the bonds alone scatters more than that of mass. None of them has a resonance in the range that was searched.", "structure": {"host": {"cell_in_Å": {"r²SCAN": {"a": 6.131}, "HSE06": {"a": 6.109}, "PBEsol": {"a": 6.123}}, "sites_in_r²SCAN": [["In", "4a", 0.0, 0.0, 0.0], ["As", "4c", 0.25, 0.25, 0.25]], "starting_structure": "a measured one from the Crystallography Open Database"}, "the_guest's_place_in_r²SCAN_as_fractions_of_the_cell": [0.0, 0.0, 0.0], "nearby_atoms_in_r²SCAN_in_Å_from_the_guest_with_x_along_a_and_y_in_the_plane_of_a_and_b": [["Mn", 0.0, 0.0, 0.0], ["As", 1.47, 1.47, 1.47], ["As", -1.47, -1.47, 1.47], ["As", -1.47, 1.47, -1.47], ["As", 1.47, -1.47, -1.47], ["In", 3.03, 3.03, 0.03], ["In", -3.03, -3.03, 0.03], ["In", -3.03, 0.03, -3.03], ["In", -0.03, 3.03, -3.03], ["In", 3.03, 0.03, 3.03], ["In", -0.03, -3.03, 3.03], ["In", 3.03, -3.03, -0.03], ["In", 0.03, -3.03, -3.03], ["In", 3.03, -0.03, -3.03], ["In", -3.03, 3.03, -0.03], ["In", -3.03, -0.03, 3.03], ["In", 0.03, 3.03, 3.03]]}, "notes": {"on all the methods": ["These values are for this defect alone, spread at random, with no clusters or precipitates. The higher concentrations may be far more than the crystal can dissolve.", "A charged defect comes with free carriers or with other defects that balance its charge, and their own scattering is left out, as is any heat that carriers conduct. For a shallow dopant, the free carriers can scatter more than the dopant does.", "The charge's pull on the ions is included only within the supercell. In 16 tests in r²SCAN, carrying it on to 11 Å by Coulomb's law typically raised the added resistivity by about 10% (from −4 to +21%), so it's probably a little low here, unless other charges screen that pull. The rates at the lowest frequencies typically rose by half, and at most nearly threefold, while some others fell. In 56 more tests it moved the lowest resonance by over 10% in about a tenth, and at most by a factor of two.", "Scattering by the defect's spin, or by its hopping between equivalent distortions, is left out.", "Spin–orbit coupling is left out.", "In r²SCAN, the added resistivity at 1e20 per cm³ changes by 1.6% without the finest mesh of wavevectors, by relaxation times, and by 24% if the second neighbours' own force constants come from the strain alone. So the change in the bonds reaches far, and some of it probably lies beyond the atoms that were moved.", "The pure crystal's band gap closes, or nearly so, at Γ in r²SCAN and PBEsol. The supercells' k-points avoid Γ, and have a gap.", "The pure crystal's own force constants and scattering rates were calculated once beforehand, in 125 core-hours, which the runs below leave out.", "VASP prints its BRMIX warning once in a charged cell's first, rough run, since that starts from neutral atoms' density. That one is harmless."], "on r²SCAN": ["Left free, it lost some of the symmetry of r²SCAN's structure in the small supercell, but gained under 1 meV by that. The single k-point lacks that symmetry too and is the likely cause, so it was relaxed again with the symmetry held, and that is the structure used."], "on PBEsol": ["Left free, it lost some of the symmetry of r²SCAN's structure in the small supercell, but gained under 1 meV by that. The single k-point lacks that symmetry too and is the likely cause, so it was relaxed again with the symmetry held, and that is the structure used."]}, "run_times": ["r²SCAN relaxation in VASP, 4 runs (64 to 216 atoms): 1,220 to 3,531 s each on 32 vCPUs (AMD EPYC).", "r²SCAN relaxation in VASP (64 atoms): 857 s on 16 vCPUs (AMD EPYC).", "r²SCAN force constants in VASP (64 atoms): 1,354 s on 16 vCPUs (AMD EPYC).", "the change in the force constants, and the supercell's stability, 4 runs: 2 to 3 s each on 4 vCPUs (AMD EPYC).", "r²SCAN force constants in VASP, 2 runs (216 atoms): 3,284 to 3,367 s each on 32 vCPUs (AMD EPYC).", "the T-matrix, and the Boltzmann equation in phono3py, 3 runs: 295 to 444 s each on 16 vCPUs (AMD EPYC, Intel Xeon).", "the scattering's phase shifts, for any resonances, 3 runs: 92 to 132 s each on 16 vCPUs (Intel Xeon).", "HSE06 relaxation in VASP (64 atoms): 744 s on 32 vCPUs (Intel Xeon).", "HSE06 single point, with the orbitals' phases, in VASP (64 atoms): 316 s on 32 vCPUs (Intel Xeon).", "HSE06 force constants in VASP (64 atoms): 2,147 s on 32 vCPUs (AMD EPYC).", "PBEsol relaxation in VASP, 3 runs (64 atoms): 240 to 599 s each on 16 vCPUs (AMD EPYC).", "PBEsol force constants in VASP (64 atoms): 655 s on 16 vCPUs (AMD EPYC)."]}